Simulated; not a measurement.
{"formula": "Sc6NiSi2", "space_group": "P-62m", "property": "plasma frequency and Fermi velocity", "method": {"name": "r²SCAN", "program": "The DFT code and BoltzTraP2 26.3.1", "known_error": "In our tests on 28 metals, its plasma frequencies missed the measured ones by 13% in the median and were mostly too high, most of all in the magnets Fe and FeSn, at 1.7 and 2.6 times the measured."}, "notes": ["BoltzTraP2 interpolated the bands from 120 irreducible k-points. The sums over the Fermi surface are at 300 K, without spin–orbit coupling. The plasma frequency is Drude's, unscreened. All electrons are taken to have one mean free path λ, which isn't calculated. Correlations that make electrons heavier are left out.", "These are the figures of the magnetic order that is given, and can change much with that order.", "The remaining notes are on the crystal's structure and ground state.", "r²SCAN can give a metal moments that are too large, or that the real one lacks, and can choose the wrong order."], "structure": {"cell": {"a": 7.418, "c": 3.741}, "sites": [["Sc", "3f", 0.4073, 0, 0], ["Sc", "3g", 0.7493, 0, 0.5], ["Ni", "1a", 0, 0, 0], ["Si", "2d", "1/3", "2/3", 0.5]], "relaxed_in": "r²SCAN", "starting_structure": "a calculated one from the Open Quantum Materials Database"}, "values": {"plasma_frequency_eV": 2.38, "rms_fermi_velocity_1e5_m_per_s": 2.51, "resistivity_times_mean_free_path_1e-16_ohm_m2": 25.8, "lowest_plasma_frequency_eV": 1.29, "highest_plasma_frequency_eV": 3.69, "resistivity_times_mean_free_path_along_best_axis_1e-16_ohm_m2": 12.1, "resistivity_times_mean_free_path_along_worst_axis_1e-16_ohm_m2": 58.9, "spin_polarisation_of_current_percent": 3}, "ground_state": {"method": "r²SCAN", "program": "dft", "energy_above_hull_meV_per_atom": 50, "magnetic_order": "ferromagnetic"}, "notes_on_the_results": {"notes": ["The plasma frequency is 1.29 eV in the ab plane and 3.69 along c, with a root mean square of 2.38.", "The resistivity times λ is 58.9 × 10⁻¹⁶ Ω m² in the ab plane and 12.1 along c, with a harmonic mean of 25.8.", "The mean plasma frequency is 1.71 eV for the majority spin and 1.65 eV for the minority spin, which add in squares. In these sums the two spins have 0.59 and 0.09 states per eV and atom, with root-mean-square velocities of 1.94 and 4.88 × 10⁵ m/s. With one relaxation time, the current's spin polarisation is 3%, in favour of the majority spin."]}, "run_times": {"this_property": ["r²SCAN single point with band energies, 3 runs (9 atoms, 637 k-points, spin-polarised): from 22 s (bands at 56 k-points) to 32 s (bands at 320 k-points) on 16 vCPUs (AMD EPYC), summing to 79 s.", "BoltzTraP2, band interpolation and Boltzmann transport, 2 runs (9 atoms, 15 bands): 5 s (56 irreducible k-points) and 5 s (120 irreducible k-points) on 4 vCPUs (AMD EPYC).", "Together these used 22 vCPU-minutes."]}}